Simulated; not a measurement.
{"formula": "FeSe2", "space_group": "Pnnm", "property": "relaxed structure and ground state", "method": {"name": "r²SCAN", "program": "VASP 6.6.1", "in_general": "The crystal is relaxed with density functional theory in VASP, a plane-wave PAW code, using r²SCAN, a meta-GGA functional, with spin. DFT starts from a learned potential's guess (PET-MAD or PET-OMat) where that lies near the starting structure, and from the starting structure too where the guess goes far. A few collinear magnetic orders are tried wherever a moment survives, and the relaxation keeps the starting symmetry unless such an order lowers it. All this is at 0 K, for perfectly ordered crystals, without zero-point energy, spin–orbit coupling, a Hubbard U or long-range dispersion forces. VASP gives the energies, forces and stresses, and our own optimiser moves the atoms and the cell, with the stress corrected for the finite cutoff."}, "values": {"volume_Å3_per_atom": 16.43, "density_g_per_cm3": 7.2, "formation_energy_eV_per_atom": -0.3, "cohesive_energy_eV_per_atom": 3.54, "band_gap_eV": 0.79, "least_direct_gap_eV": 1.3, "magnetic_order": "none"}, "structure": {"cell": {"a": 4.781, "b": 5.756, "c": 3.582}, "sites": [["Fe", "2a", 0, 0, 0], ["Se", "4g", 0.2136, 0.3696, 0]], "relaxed_in": "r²SCAN", "starting_structure": "a measured one from the Crystallography Open Database", "before_relaxation": {"space_group": "Pnnm", "cell": {"a": 4.788, "b": 5.778, "c": 3.582}, "sites": [["Fe", "2a", 0, 0, 0], ["Se", "4g", 0.2148, 0.3692, 0]]}}, "measured": ["Measured at 198 K: a = 4.788 Å, b = 5.778 Å and c = 3.582 Å (Lavina et al., Crystals, 2018; COD 9017436). The relaxed volume is 0.5% smaller. In the measured cell, the relaxed fractional coordinates put every atom within 0.01 Å of its measured place."], "notes_on_the_results": {"notes": ["Relaxed FeSe₂: space group Pnnm, 6 atoms in the primitive cell, 16.43 Å³ per atom, 7.20 g/cm³", "Neighbours: Fe has 6 Se (2 at 2.36 and 4 at 2.38 Å) [FeSe₆ octahedron, angles 82 to 98°]. Se has 3 Fe (1 at 2.36 and 2 at 2.38 Å) and 1 Se at 2.53 Å. The shortest Fe–Fe distance is 3.58 Å.", "Formation energy: −0.300 eV per atom, from ferromagnetic bcc Fe (space group Im-3m) and trigonal Se (space group P3_121).", "Magnetism: no moments.", "This is the lowest state found from seven collinear starts. With each relaxed and with the full k-points, the best magnetic state is antiferromagnetic, with moments of up to 3.2 μB, and lies 40 meV per Fe higher.", "Band gap (r²SCAN): 0.79 eV, indirect, from a point near k = (0.37, 0, 0) to the zone-boundary point k = (0, 0.5, 0.5). The least direct gap is 1.30 eV, at a point near k = (0, 0.36, 0). Here k is in the reciprocal axes of the conventional cell."]}, "run_times": {"this_calculation": ["VASP, r²SCAN single point, 12 runs: from 83 s (6 atoms, 90 k-points, light settings) to 13 min (12 atoms, 5×5×5 k-mesh, spin-polarised, light settings) on 4 vCPUs (AMD EPYC), summing to 82 min.", "VASP, r²SCAN single point, 2 runs (spin-polarised): 2.5 min (6 atoms, 400 k-points) and 5.0 min (12 atoms, 112 k-points, light settings) on 16 vCPUs (AMD EPYC).", "The learned potential PET-OMat, finite-difference Hessian to precondition DFT's relaxation, 3 runs (6 atoms): 8 to 15 s each on 4 vCPUs (AMD EPYC), summing to 33 s.", "VASP, r²SCAN relaxation (6 atoms, 96 k-points, 3 steps): 3.2 min on 4 vCPUs (AMD EPYC).", "VASP, r²SCAN relaxation, 2 runs (6 atoms, spin-polarised): 7.1 min (180 k-points, 5 steps) and 8.1 min (400 k-points, 3 steps) on 16 vCPUs (Intel Xeon).", "VASP, r²SCAN single point with band energies (6 atoms, 200 k-points, bands at 283 k-points): 6.7 min on 4 vCPUs (AMD EPYC).", "Together these used 12 vCPU-hours."]}}